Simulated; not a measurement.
{"formula": "MgCdTe2", "space_group": "P3m1", "property": "band gap's change with temperature", "method": {"name": "the non-adiabatic theory of Allen, Heine and Cardona, with r²SCAN's electrons and harmonic phonons from displaced atoms in a supercell, and a learned potential's thermal expansion", "program": "VASP 6.6.1, with our DFT code for the Born charges, the electronic permittivity and the expansion's effect on the gap; UPET 0.3.1 for the learned potentials; phonopy 4.13.0 to test the phonons; and our own scripts for the force constants, the longest polar waves, Fröhlich's estimate and the expansion", "known_error": "In our tests on tetrahedral group IV, III–V and II–VI semiconductors, 12 slopes near 300 K were typically 12% off measurement, mostly too gentle, and 15 zero-point shifts 40% off (most against the values in Miglio et al., arXiv:2011.12765), mostly too large in size, but other crystals may err far more: in LiH the method missed nearly all of the gap's measured fall from 0 to 300 K."}, "notes": ["Each shift, and each change of the cell, is from the static crystal, whose atoms are at rest. A band edge's shift is positive upward in energy. The edges' wave vectors are the ground state's, and a real or warm crystal may order its valleys otherwise. Excitons, spin–orbit coupling and the phonons' anharmonicity are left out.", "The thermal expansion is by the quasi-harmonic approximation to first order, in the learned potential PET-OMAD, on a structure that the potential relaxed and DFT didn't. Its strains are put on the cell that is given, and DFT gives their effect on the gap.", "Such potentials' expansions are typically 10 to 20% off measurement, and sometimes far more, and they often err on which axis expands more.", "The phonons were calculated in one supercell, of 72 atoms and with one wave vector for its electrons, and interpolated to a mesh of 24×24×16, with a correction for longer polar waves.", "The interpolation has the atoms' dipoles but not their quadrupoles, which overstates the piezoelectric coupling to sound, and can steepen the gap's fall by a few hundredths of a meV/K.", "With Te, spin–orbit coupling can change an edge and its shift.", "The vibrations are calculated without rVV10, in the cell that was relaxed with it.", "Fröhlich's binding, αħω, is what the field of the polar phonons alone would give a carrier at its band edge, and is only for comparison. Its mass is the square of the mean of √m over directions and over the edge's bands, a polar phonon's energy from the edge.", "The gap at 300 K is the ground state's gap without spin–orbit coupling plus the shift, so it has that gap's error.", "The remaining notes are on the crystal's structure and ground state.", "The gap in r²SCAN+rVV10 is typically 20 to 30% too narrow, by our tests.", "With spin–orbit coupling a gap in r²SCAN+rVV10 is usually too narrow, so it needn't be nearer the real one than the gap without."], "structure": {"cell": {"a": 4.584, "c": 7.483}, "sites": [["Mg", "1a", 0, 0, 0], ["Cd", "1b", "1/3", "2/3", 0.4951], ["Te", "1a", 0, 0, 0.6266], ["Te", "1b", "1/3", "2/3", 0.1175]], "relaxed_in": "r²SCAN+rVV10", "starting_structure": "a calculated one from the Alexandria database"}, "values": {"slope_at_300_K_meV_per_K": -0.58, "zero_point_shift_meV": -71, "shift_at_300_K_meV": -210, "change_from_0_to_300_K_meV": -139, "band_gap_at_300_K_in_r²SCAN+rVV10_eV": 1.64, "by_vibrations_at_a_fixed_lattice": {"slope_at_300_K_meV_per_K": -0.52, "zero_point_shift_meV": -57, "shift_at_300_K_meV": -186}, "by_thermal_expansion": {"slope_at_300_K_meV_per_K": -0.06, "zero_point_shift_meV": -14, "shift_at_300_K_meV": -23}, "valence_edge_at_a_fixed_lattice": {"at": "Γ", "slope_at_300_K_meV_per_K": 0.29, "zero_point_shift_meV": 35, "shift_at_300_K_meV": 105}, "conduction_edge_at_a_fixed_lattice": {"at": "Γ", "slope_at_300_K_meV_per_K": -0.23, "zero_point_shift_meV": -22, "shift_at_300_K_meV": -81}, "frohlich_coupling": {"hole": 1.0, "electron": 0.44}, "frohlich_binding_meV": {"hole": 26, "electron": 11}, "frohlich_mass_m_e": {"hole": 0.74, "electron": 0.15}, "mean_electronic_permittivity": 6.0, "mean_static_permittivity": 8.6, "mean_polar_phonon_meV": 26, "mean_phonon_meV": 16, "rms_displacement_along_one_axis_pm": {"Mg": {"0 K": 6.4, "300 K": 14.6}, "Cd": {"0 K": 4.9, "300 K": 15.7}, "Te": {"0 K": 4.4, "300 K": 13.5}}, "volume_change_in_a_learned_potential_percent": {"0 K": 0.41, "300 K": 0.69}, "axes_change_at_300_K_in_a_learned_potential_percent": {"a": 0.22, "c": 0.26}}, "ground_state": {"method": "r²SCAN+rVV10", "program": "our DFT code", "energy_above_hull_meV_per_atom": 4, "band_gap_eV": 1.85, "band_gap_with_spin_orbit_eV": 1.6, "magnetic_order": "none"}, "notes_on_the_results": {"notes": ["A second learned potential, PET-MAD, gives its own expansion, likewise of a structure that it relaxed, which moves the gap by −12 meV at 0 K and −19 meV at 300 K, with a slope of −0.072 meV/K.", "Halving that mesh moves the shifts at 0 and 300 K by 10 and 0 meV, and the slope by 0.04 meV/K.", "In VASP's runs for the vibrations, the gap between the wave vectors of the ground state's edges is 1.88 eV before any shift."]}, "run_times": {"this_property": ["Our DFT code, r²SCAN single point (4 atoms, 144 k-points): 6 s on 4 vCPUs (AMD EPYC).", "Our DFT code, r²SCAN DFPT permittivity and Born charges with their ground state (4 atoms, 144 k-points, further k-points of its own for the field's response): 47 s on 4 vCPUs (AMD EPYC).", "The learned potential PET-OMAD, relaxation, and quasi-harmonic phonons in supercells (4-atom unit cell): 71 s on 4 vCPUs (AMD EPYC).", "Our DFT code, r²SCAN+rVV10 single point, 7 runs (4 atoms, 320 k-points): 8 to 9 s each on 4 vCPUs (AMD EPYC), summing to 61 s.", "Our DFT code, r²SCAN+rVV10 single point with band energies, 7 runs (4 atoms, 75 k-points, bands at 46 k-points): 8 to 9 s each on 4 vCPUs (AMD EPYC), summing to 60 s.", "The learned potential PET-MAD, relaxation, and quasi-harmonic phonons in supercells (4-atom unit cell): 88 s on 4 vCPUs (AMD EPYC)."]}}